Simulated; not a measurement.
{"formula": "NaOsO2F2", "space_group": "P2_1/c", "property": "magnetic ordering temperature, exchange couplings and magnons", "method": {"name": "r²SCAN linear response, with a classical Monte Carlo", "program": "The DFT code and UppASD 6.0.2", "known_error": "On insulators it came within a fifth of the measured ordering temperature for 10 of 16 in our first test, but within a quarter for only 3 of 11 in a second, where it gave 0.5 to 5 times the measured one."}, "notes": ["These values belong to the calculated collinear order, which may well not be the real one, and another order would have others.", "The spins are turned slightly, with all the electrons free to relax, and the energy is mapped on E = −Σ J e·e over pairs of unit vectors, so a positive J favours parallel spins.", "The response is on a k-mesh of 120 points, with 252 empty bands and a smearing of 0.05 eV.", "Moments on 4d and 5d elements, here Os, often shrink when they're turned far, which this model leaves out. Of the insulators on which we first tested this response against measurement, only one had such spins.", "The Curie–Weiss temperature is much rougher than an ordering temperature, and can have the wrong sign where couplings compete.", "A coupling's neighbours are the number of such pairs that an atom of its first site has, on average.", "With the same couplings, quantum spins S would have mean-field and Curie–Weiss temperatures (S + 1)/S times as large as these classical ones.", "The values leave out spin–orbit coupling.", "The remaining notes are on the crystal's structure and ground state.", "With spin–orbit coupling a gap in r²SCAN is usually too narrow, so it needn't be nearer the real one than the gap without.", "The magnetic orders were compared without spin–orbit coupling, which is strong on Os, and can change which is lowest.", "r²SCAN can choose the wrong magnetic order, or give one to a crystal that really has none."], "caution": "Some of these results are doubtful; see the notes after them.", "values": {"neel_temperature_K": 490, "mean_field_temperature_K": 1110, "curie_weiss_temperature_K": -842, "model_keeps_the_order": true, "magnon_bandwidth_meV": 376, "fastest_magnon_speed_km_per_s": 110, "mean_spins_with_what_they_induce_μB": {"Os": 1.89}, "chief_couplings": [{"pair": "Os–Os", "distance_Å": 3.56, "neighbours": 2, "spins": "opposed", "J_meV": -69.3}, {"pair": "Os–Os", "distance_Å": 3.64, "neighbours": 2, "spins": "opposed", "J_meV": -61.6}, {"pair": "Os–Os", "distance_Å": 4.9, "neighbours": 1, "spins": "parallel", "J_meV": 13.2}, {"pair": "Os–Os", "distance_Å": 5.12, "neighbours": 1, "spins": "parallel", "J_meV": -13.2}, {"pair": "Os–Os", "distance_Å": 5.28, "neighbours": 1, "spins": "parallel", "J_meV": 20.7}, {"pair": "Os–Os", "distance_Å": 5.31, "neighbours": 2, "spins": "parallel", "J_meV": 7.1}, {"pair": "Os–Os", "distance_Å": 8.23, "neighbours": 2, "spins": "opposed", "J_meV": 2.0}, {"pair": "Os–Os", "distance_Å": 8.23, "neighbours": 2, "spins": "opposed", "J_meV": 0.0}]}, "structure": {"cell": {"a": 7.923, "b": 5.312, "c": 7.27, "beta": 100.98}, "sites": [["Na", "4e", 0.1393, 0.2092, 0.3895], ["Os", "4e", 0.3475, 0.7351, 0.2082], ["O", "4e", 0.3299, 0.6498, 0.9506], ["O", "4e", 0.4614, 0.0604, 0.7989], ["F", "4e", 0.1263, 0.543, 0.189], ["F", "4e", 0.1932, 0.0243, 0.1223]], "relaxed_in": "r²SCAN", "starting_structure": "a guess, made by putting other elements into another crystal's structure, and relaxing or resizing it with learned potentials"}, "ground_state": {"method": "r²SCAN", "program": "dft", "energy_above_hull_meV_per_atom": 0, "magnetic_order": "antiferromagnetic"}, "notes_on_the_results": {"notes": ["In this calculation it is an insulator.", "All of one atom's couplings add up to: Os +288 meV. In such a sum each counts as positive where it favours this order. The model fades them out between 7 and 14 Å, and each sum is of the faded ones, though the chief couplings are given whole. In the model, parallel spins lie 253 meV per spin above this order, with the structure held.", "This order isn't quite stable in the model, but cooling it in UppASD finds nothing that is lower by a thousandth of its energy.", "In one direction its order has next to no stiffness, since its layers or chains are hardly coupled or since couplings cancel, and a lone layer or chain of such spins never quite orders. So the Monte Carlo's figure is only an estimate: the temperature at which the order spreads across the finite sample that was simulated, or across one of its layers. Whether and where the real crystal orders would depend on its anisotropy and on quantum fluctuations, which are left out.", "The magnons are from linear spin-wave theory without anisotropy. The long waves' speed in the slowest direction couldn't be settled.", "The remaining notes are on the crystal's structure and ground state.", "Without a U, the gap in r²SCAN of a compound with moments on an open d shell can be several times too narrow."]}, "run_times": {"this_property": ["r²SCAN single point (24 atoms, 54 k-points, spin-polarised, light settings): 8 s on 16 vCPUs (Intel Xeon).", "r²SCAN single point with exchange couplings (24 atoms, 120 k-points, spin-polarised): 31 min on 16 vCPUs (Intel Xeon).", "UppASD, classical Heisenberg Monte Carlo temperature scan with the model's ground state and spin waves (4 spins and 304 couplings per cell, supercells of some thousands of spins): 31 s on 16 vCPUs (Intel Xeon).", "Together these used 8.4 vCPU-hours."]}}